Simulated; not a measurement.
{"formula": "C26H27NO4", "space_group": "P1", "property": "refractive index and optical absorption", "method": {"name": "r²SCAN+rVV10 by independent particles, moved to HSE06's gap, without excitons, local fields, phonons or spin–orbit coupling", "program": "dft", "known_error": "In our tests on three crystals of molecules or rare-gas atoms the refractive index was 6 to 9% too high, partly because their relaxed cells are denser than the measured ones."}, "notes": ["Local fields, which are strong in a molecule or a molecular ion, would lower the index most along its bonds, and can halve the birefringence, though they hardly changed a carbonate's.", "The onsets rest on HSE06's gap, which is too narrow in such crystals, and leave out excitons, which lower a real edge and so take back much of that error, or reverse it. In our two tests, that gap lay 0.3 and 0.4 eV above the measured edge of absorption.", "Coordinates of k are in the reciprocal axes of the conventional cell.", "The remaining notes are on the crystal's structure and ground state.", "In a crystal of molecules, the gap in r²SCAN+rVV10 was typically 35 to 45% narrower than by G₀W₀ in our tests."], "values": {"refractive_index_at_long_wavelengths": 1.72, "electronic_permittivity": 2.96, "refractive_index_at_589_nm": 1.76, "refractive_index_at_589_nm_by_polarisation": {"at 48° from b": 1.72, "at 51° from b": 1.72, "at 25° from c": 1.84}, "birefringence_at_long_wavelengths": 0.113, "birefringence_at_589_nm": 0.122, "abbe_number": 26, "onset_of_direct_absorption_at_1_per_μm_eV": 4.47, "onset_above_band_gap_eV": 0.01, "onset_of_direct_absorption_at_10_per_μm_eV": 4.66, "direct_absorption_at_589_nm_per_μm": 0, "efficiency_of_an_ideal_solar_cell_0.5_μm_thick_by_direct_absorption_percent": 0.0}, "structure": {"cell": {"a": 5.947, "b": 8.987, "c": 10.822, "alpha": 74.53, "beta": 72.79, "gamma": 76.1}, "sites": [["C", "1a", 0, 0, 0], ["C", "1a", -0.0182, 0.047, 0.5137], ["C", "1a", -0.0037, 0.8998, 0.491], ["C", "1a", 0.1027, 0.461, 0.601], ["C", "1a", 0.1071, 0.4812, 0.4584], ["C", "1a", 0.1168, 0.5277, 0.1905], ["C", "1a", 0.2652, 0.5705, 0.3607], ["C", "1a", 0.2682, 0.5975, 0.2284], ["C", "1a", 0.5163, 0.7894, 0.1664], ["C", "1a", 0.5232, 0.7933, 0.7935], ["C", "1a", 0.5839, 0.2218, 1.0013], ["C", "1a", 0.6049, 0.133, 0.4551], ["C", "1a", 0.6152, 0.2265, 0.7631], ["C", "1a", 0.6192, -0.0148, 0.4323], ["C", "1a", 0.6694, 0.5707, 0.6986], ["C", "1a", 0.6746, 0.172, 0.113], ["C", "1a", 0.6999, 0.1617, 0.8882], ["C", "1a", 0.7715, 0.3236, 0.5244], ["C", "1a", 0.7865, 0.165, 0.4955], ["C", "1a", 0.8149, 0.8686, 0.4495], ["C", "1a", 0.8645, 0.425, 0.6923], ["C", "1a", 0.8843, 0.0624, 0.112], ["C", "1a", 0.908, 0.0492, 0.8888], ["C", "1a", 0.9552, 0.4145, 0.422], ["C", "1a", 0.9632, 0.4373, 0.2872], ["C", "1a", 0.984, 0.4937, 0.0144], ["H", "1a", 0.0263, 0.5336, 0.9073], ["H", "1a", 0.0207, 0.3655, 0.0408], ["H", "1a", 0.1203, 0.0716, 0.5478], ["H", "1a", 0.147, 0.5629, 0.6189], ["H", "1a", 0.1599, 0.9116, 0.0009], ["H", "1a", 0.1484, 0.8092, 0.507], ["H", "1a", 0.2385, 0.3612, 0.6288], ["H", "1a", 0.3815, 0.6223, 0.3911], ["H", "1a", 0.3541, 0.7556, 0.8499], ["H", "1a", 0.3833, 0.8612, 0.2309], ["H", "1a", 0.4254, 0.3117, 1.0006], ["H", "1a", 0.4513, 0.2241, 0.4416], ["H", "1a", 0.4465, 0.3103, 0.7829], ["H", "1a", 0.505, 0.8704, 0.699], ["H", "1a", 0.4776, 0.9617, 0.4], ["H", "1a", 0.5851, 0.8507, 0.8508], ["H", "1a", 0.5782, 0.1327, 0.7291], ["H", "1a", 0.5969, 0.8645, 0.075], ["H", "1a", 0.6559, 0.7217, 0.2163], ["H", "1a", 0.583, 0.2211, 0.1997], ["H", "1a", 0.5944, 0.3925, 0.517], ["H", "1a", 0.7946, 0.5355, 0.0551], ["H", "1a", 0.8261, 0.754, 0.431], ["H", "1a", 0.8448, 0.3848, 0.259], ["H", "1a", 0.8898, 0.3837, 0.7927], ["H", "1a", 0.9567, 0.0251, 0.1984], ["H", "1a", 0.9991, 0.003, 0.8004], ["O", "1a", 0.1337, 0.5597, 0.0587], ["O", "1a", 0.4049, 0.6902, 0.1289], ["O", "1a", 0.5019, 0.603, 0.6484], ["O", "1a", 0.7043, 0.6577, 0.7719], ["N", "1a", 0.8023, 0.2977, 0.6586]], "relaxed_in": "r²SCAN+rVV10", "starting_structure": "a measured one from the Crystallography Open Database"}, "ground_state": {"method": "r²SCAN+rVV10", "program": "dft", "energy_above_hull_meV_per_atom": 193, "magnetic_order": "none"}, "notes_on_the_results": {"notes": ["Every transition is moved up by 0.86 eV, which makes the least direct gap 4.47 eV, as in HSE06. That is also its band gap, to within 0.02 eV.", "The transition across r²SCAN+rVV10's least direct gap, at the zone-boundary point k = (0, 0.5, 0), is weak: its Kane energy 2|p|²/m is 0.10 eV, as a mean over polarisations. The first transition at that point whose mean Kane energy is 1 eV or more lies 1.02 eV higher.", "Some polarisation reaches 1 per μm at 4.47 eV, and at 4.62 eV all of them do, a spread of 0.15 eV. The first polarisation lies at 32° from b and the last at 50° from a, 87° apart.", "Up to 11 eV, the mean ε₂, smoothed by 0.1 eV, has peaks of 1.4 at 4.9 eV, 5.1 at 6.1 eV and 1.1 at 8.0 eV.", "The remaining notes are on the crystal's structure and ground state.", "Its volume ends 6% smaller than in the measured structure from which it began. The calculation leaves out thermal and zero-point expansion."]}, "run_times": {"this_property": ["HSE06 single point with band energies (58 atoms, 12 k-points, bands at 4 k-points): 30 s on 16 vCPUs (AMD EPYC).", "r²SCAN+rVV10 single point with independent-particle optics (58 atoms, 36 k-points, 213 bands, k·p interpolation between the k-points): 57 s on 16 vCPUs (AMD EPYC).", "r²SCAN+rVV10 single point with independent-particle optics (58 atoms, 36 k-points, 1 k-point for the optics, 85 empty bands): 34 s on 16 vCPUs (AMD EPYC).", "Together these used 32 vCPU-minutes."]}}